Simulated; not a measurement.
{"title": "Selective deposition: binding and first reactions of C₆H₆ [benzene] on bare W(110)", "notation": "A star marks what is bound to the surface.", "series": [{"series": "Selective deposition: C₆H₆ [benzene] on each surface", "what_changes": "the surface"}, {"series": "Selective deposition: each inhibitor on bare W(110)", "what_changes": "the inhibitor"}], "method": {"slab": "The slab was cut from the bulk crystal, with 4 atomic layers. The lowest 2 are held at the bulk's places. For this record DFT relaxed all but the 32 held atoms of the slab's 64 (W₆₄), in a periodic cell of 10.95 by 10.95 Å at 109° (1.13 nm²) that is 27.5 Å high.", "dft": "Plane-wave PAW DFT, with a cutoff of 510 eV (around which the plane waves fade out), a 3×3 mesh of k-points centred on Γ, Gaussian smearing of 0.2 eV and a dipole correction. Each gas is one molecule in a box, at the same cutoff. Structures were converged on r²SCAN+rVV10's own forces, to 0.03 eV/Å unless a doubt says otherwise, by our optimiser, in which a learned potential only chooses the next point. Each energy is then a single point with a search for lower electronic states, magnetic ones included. The values in optB88-vdW, rev-vdW-DF2 and RPBE are such single points on r²SCAN+rVV10's structures, and not those methods' own minima or saddles. RPBE has no dispersion term, so can put a state that dispersion binds, as it does a large adsorbed molecule, far too high.", "search_for_poses": "Poses of the whole molecule were proposed by the learned potential PET-MAD-S 1.6.0 and another learned potential, from 240 starts and by brief heating. DFT relaxed 4 of the lowest. The bound state is the lowest that stayed whole, of those and of the reactions' own starts, and a lower one may exist.", "search_for_reactions": "The sorts of reaction were chosen by rule, from the molecule's groups and the face's sites. Each was searched with the potential PET-MAD (PET-MAD-S 1.6, learned from r²SCAN without spin), with D3(BJ) added, from many docked starts at a few sites of each kind and from the lowest poses, by climbing from half-made bonds and by driving them. DFT followed the likeliest paths of the likeliest sorts, going by their tops and by how firmly their products are held. A product is its own path's, and a lower one may lie at another site. A saddle has a negative curvature in DFT, and was followed down on both sides. No barrier was searched for between the gas, the bound state and a path's own start. A lower path, or another reaction altogether, may exist.", "warnings": "The optimiser's points go through the program's interface for dynamics, which can warn of a trajectory's energy whenever the search jumps to an unrelated structure. A real change of electronic state at a given structure shows against its single point, and is then listed as a doubt.", "states": "All of these are r²SCAN+rVV10's, unless a key names another method. An atom's number is its place in the cell, and a bonded neighbour is any atom within about 1.3 times the sum of the covalent radii, which at a saddle can be a mere contact. Energies count from the surface before the step, with any arriving gas far away. An imaginary wavenumber is from DFT's curvature along a direction that the optimiser's model gave, so its size is a lower limit. Where a molecule has no bound empty level, its LUMO is a state of its box. A d band's centre is taken from 10 eV below the Fermi level to 5 eV above. The dipole is the whole cell's, and is positive where its positive end is on top. Lists of vibrations hold the other atoms still, and so can give a smaller imaginary one. Positions are those of the molecule and the atoms that hold it, with the vacuum along +z."}, "known_errors": ["This method's transition states missed our check against measurements: r²SCAN+rVV10 put 18 of 19, mostly of small molecules on silicon and metals, lower against the gas than experiments do, and was off by 0.38 eV on average (76% of their mean size, or 3.7 decades in a rate at 250 °C), and rev-vdW-DF2 by 0.30 eV (59%). A second check judged r²SCAN+rVV10's mean errors by pass marks that we fixed beforehand. Its measurements are mostly of small molecules, and its desorptions mostly of weakly bound ones, near 200 K. The 55 free-energy barriers to desorption from metals were 22% off, mostly too high, which passes, but is no better than guessing one value for all (rev-vdW-DF2 was 30% off, mostly too low, and misses). Without Au and Ag r²SCAN+rVV10's error is 32%, which would miss. The 31 on bare oxides and graphite were 18% off, which passes (rev-vdW-DF2 was 29% off, and misses). The 20 prefactors of desorption were 1.5 decades off, mostly too high, which only just passes, but is no better than guessing one value for all. The 16 free-energy barriers to a first reaction on metals were 26% off, mostly too low, which misses (rev-vdW-DF2 was 26% off, mostly too low, and misses). The 14 free-energy barriers to a layer's decomposition on metals were 51% off, mostly too high, which misses, and is no better than guessing one value for all (rev-vdW-DF2 was 50% off, and misses). The worst was four times too high, in a perfect layer that left its fragments no free site, and 3 more layers gave no value. The 10 chances that a precursor reacts at a collision were 4.2 decades off, too high in 8, which misses, and is no better than guessing one value for all (rev-vdW-DF2 was 4.0 decades off, too high in 8, and misses). About half of those references are our estimates from the dose that saturates a face, whereas the calculation is for its best site. The 12 chances that H₂ or CH₄ reacts at a collision with a metal were 1.6 decades off, too high in 12, which passes (rev-vdW-DF2 was 1.0 decades off, too high in 10, and passes). The 43 full layers' densities were 27% off, which misses. On metals the outcome was right for 42 of 43 molecules that react on heating, and 18 of 27 that leave whole, which misses. Another 5 of its slowest cases hadn't ended. No rate was checked for a precursor of Mo, Ru or Hf, on a native oxide, or for any precursor on a layer.", "In r²SCAN+rVV10, 39 bound states moved by 0.02 eV on average (1% of the binding), and by 0.2 eV at most. The tops of 34 fastest reactions moved by 0.11 eV (11% of the barrier): four were lower by 0.1 to 0.5 eV, and three were higher, the worst by 0.8 and 1.2 eV. Once a slower reaction's top fell by 0.5 eV, which made it the fastest. Both searches share their potentials and their rules for sites, so they can miss the same path.", "Outside the rates, energies are electronic ones, extrapolated to no smearing, with no zero-point, thermal or entropy terms and no spin–orbit coupling. They hold for this slab and coverage, and the slab's size wasn't varied for this case.", "The face is one ideal slab, without steps, defects or impurities other than any that its description names, and it carries one such molecule in each cell.", "These are calculated steps on ideal slabs, and no forecast of whether or where a film grows, even where the methods agree. A rule that we built on such steps called 22 of 50 published cases of selective deposition rightly (44%), where always saying “no selectivity” gets 25."], "binding": {"value": {"quantity": "adsorption energy, which is negative where it binds. With its sign turned it's the barrier to desorption, if none lies in the way of adsorption", "eV": {"r²SCAN+rVV10": -2.93, "optB88-vdW": -2.24, "rev-vdW-DF2": -2.5, "RPBE": -0.93}, "agreement": "The slab's 3 methods with dispersion agree on the sign, and span 0.69 eV, or 24% of r²SCAN+rVV10's value. RPBE, without dispersion, has the same sign as r²SCAN+rVV10."}, "relaxed_poses_above_the_lowest_in_r²SCAN+rVV10_eV": "0.00, 0.00, 0.22, 0.30. These are the relaxations' own energies, before any search for a lower magnetic state.", "held_by": "10 bonds between its C and the face's W", "shortest_distances_Å": {"its C to the face's W": 2.18}, "its_most_stretched_bond": "C–C, by 5%", "states": {"the surface alone": {"bonded_neighbours_Å": {"W49": "10 W at 2.68 to 3.16", "W52": "10 W at 2.68 to 3.16"}, "bader_charges_e": {"W49": -0.06, "W52": -0.06}, "work_function_eV": 4.99, "d_band_centres_from_the_fermi_level_eV": {"W49": -0.2, "W52": -0.2}, "dipole_e_Å": 0.06}, "the free molecule": {"bonded_neighbours_Å": {"C65": "H71 1.08, C66 1.39, C70 1.39", "C66": "H72 1.08, C65 1.39, C67 1.39", "C70": "H76 1.08, C69 1.39, C65 1.39"}, "bader_charges_e": {"C65": -0.01, "C66": -0.01, "C70": -0.01}, "homo_lumo_gap_eV": {"r²SCAN+rVV10": 5.53}}, "the bound molecule": {"bonded_neighbours_Å": {"W49": "C66 2.20, C65 2.53, C67 2.60, 10 W at 2.74 to 3.18", "W52": "C70 2.18, C69 2.63, C65 2.63, 10 W at 2.74 to 3.24", "C65": "H71 1.09, C66 1.43, C70 1.46, W49 2.53, W52 2.63", "C66": "H72 1.08, C65 1.43, C67 1.47, W49 2.20", "C70": "H76 1.08, C65 1.46, C69 1.46, W52 2.18"}, "bader_charges_e": {"W49": 0.32, "W52": 0.33, "C65": -0.19, "C66": -0.21, "C70": -0.23, "sum over the atoms from the gas": -1.08}, "work_function_eV": 4.15, "dipole_e_Å": 0.58}}, "vibrations": {"method": "r²SCAN+rVV10, harmonic, with imaginary wavenumbers written as negative", "moving_atoms": "C6H6", "zero_point_energy_less_the_reactants_eV": -0.11, "wavenumbers_per_cm": [3161, 3160, 3153, 3084, 3084, 2839, 1412, 1364, 1361, 1346, 1314, 1258, 1127, 1106, 1064, 1032, 943, 930, 901, 893, 883, 847, 738, 690, 683, 615, 554, 548, 522, 517, 283, 245, 220, 163, 152, 95]}, "positions_Å": "W49 3.66 5.17 12.73; W52 4.60 2.56 12.78; W61 0.88 5.19 12.65; W64 1.82 2.57 12.73; C65 4.50 4.15 14.88; C66 3.35 4.99 14.89; C67 2.06 4.35 14.61; C68 1.89 2.92 14.89; C69 3.07 2.11 14.87; C70 4.40 2.70 14.95; H71 5.44 4.58 15.22; H72 3.38 5.94 15.41; H73 1.18 4.97 14.88; H74 1.00 2.58 15.41; H75 2.98 1.08 15.22; H76 5.17 2.15 15.49"}, "reactions": [{"sort": "scission of one of its C–H bonds", "equation": "C₆H₆ → C₆H₅* + H*, by C–H scission", "reacting_bonds": {"where_the_path's_search_began": "at a C bonded to two C and one H, over one W atom", "bonds_to_break": ["C67–H73"], "pairs_that_the_search_drew_together": ["H73–W52", "C67–W52"]}, "outcome": "One saddle was found on the path.", "values": [{"quantity": "barrier, from the bound molecule to the highest saddle", "eV": {"r²SCAN+rVV10": 0.91, "optB88-vdW": 0.87, "rev-vdW-DF2": 0.84, "RPBE": 0.89}, "agreement": "The slab's 3 methods with dispersion span 0.07 eV, or 8% of r²SCAN+rVV10's value."}, {"quantity": "energy of the highest saddle, from the reactants apart", "eV": {"r²SCAN+rVV10": -2.02, "optB88-vdW": -1.37, "rev-vdW-DF2": -1.66, "RPBE": -0.05}, "agreement": "The slab's 3 methods with dispersion agree on the sign, and span 0.65 eV, or 32% of r²SCAN+rVV10's value. RPBE, without dispersion, has the same sign as r²SCAN+rVV10."}, {"quantity": "reaction energy with all the products on the surface, from the reactants apart", "eV": {"r²SCAN+rVV10": -3.08, "optB88-vdW": -2.33, "rev-vdW-DF2": -2.61, "RPBE": -1.0}, "agreement": "The slab's 3 methods with dispersion agree on the sign, and span 0.75 eV, or 24% of r²SCAN+rVV10's value. RPBE, without dispersion, has the same sign as r²SCAN+rVV10."}], "states": [{"state": "the path's start", "is": "a minimum", "energy_eV": -2.93, "lengths_Å": {"C67–H73": 1.11, "H73–W52": 2.26, "C67–W52": 2.43}, "bonded_neighbours_Å": {"W52": "C67 2.43, 10 W at 2.68 to 3.17", "C67": "H73 1.11, C66 1.47, C68 1.47, W52 2.43, W51 2.60, W56 2.60", "H73": "C67 1.11"}, "bader_charges_e": {"W52": 0.12, "C67": -0.31, "H73": 0.02, "sum over the atoms from the gas": -1.08}, "work_function_eV": 4.15, "dipole_e_Å": 0.58, "other_bonds_since_the_reactants": "W51–C65, W51–C66, W51–C67, W55–C65, W55–C69, W55–C70, W56–C67, W56–C68 and 1 more formed"}, {"state": "the saddle", "is": "a saddle", "energy_eV": -2.02, "lengths_Å": {"C67–H73": 1.67, "H73–W52": 1.82, "C67–W52": 2.15}, "imaginary_wavenumber_per_cm": 1127, "bonded_neighbours_Å": {"W52": "H73 1.82, C67 2.15, 10 W at 2.65 to 3.21", "C67": "C68 1.47, C66 1.48, W52 2.15, W56 2.47, W51 2.53", "H73": "W52 1.82"}, "bader_charges_e": {"W52": 0.35, "C67": -0.46, "H73": -0.14, "sum over the atoms from the gas": -1.3}, "work_function_eV": 4.22, "dipole_e_Å": 0.53, "other_bonds_since_the_reactants": "W51–C65, W51–C66, W51–C67, W55–C70, W56–C67, W56–C68 and W56–C69 formed"}, {"state": "the path's end", "is": "a minimum", "energy_eV": -3.08, "lengths_Å": {"C67–H73": 2.69, "H73–W52": 2.03, "C67–W52": 2.12}, "bonded_neighbours_Å": {"W52": "H73 2.03, C67 2.12, 10 W at 2.67 to 3.25", "C67": "C66 1.47, C68 1.48, W52 2.12, W51 2.47, W56 2.54", "H73": "W49 1.90, W52 2.03, W53 2.05"}, "bader_charges_e": {"W52": 0.51, "C67": -0.53, "H73": -0.48, "sum over the atoms from the gas": -1.75}, "work_function_eV": 4.31, "dipole_e_Å": 0.48, "other_bonds_since_the_reactants": "W49–H73, W51–C65, W51–C66, W51–C67, W53–H73, W55–C70, W56–C67, W56–C68 and 1 more formed"}], "vibrations_at_its_top": {"method": "r²SCAN+rVV10, harmonic, with imaginary wavenumbers written as negative", "moving_atoms": "C6H6", "zero_point_energy_less_the_reactants_eV": -0.28, "wavenumbers_per_cm": [3148, 3143, 3127, 3116, 3094, 1681, 1413, 1374, 1348, 1308, 1280, 1161, 1119, 1096, 974, 964, 934, 900, 876, 858, 724, 693, 662, 621, 566, 562, 529, 497, 462, 366, 253, 207, 169, 146, 105, -1130]}, "positions_Å": {"the saddle": "W51 5.47 -0.01 12.70; W52 4.51 2.64 12.70; W55 8.24 -0.02 12.81; W56 7.33 2.60 12.67; C65 6.60 -0.30 14.99; C66 5.44 0.52 14.84; C67 5.67 1.90 14.36; C68 6.91 2.55 14.82; C69 8.06 1.71 14.93; C70 7.93 0.27 15.00; H71 6.48 -1.30 15.39; H72 4.51 0.25 15.32; H73 4.57 3.16 14.44; H74 6.88 3.53 15.29; H75 8.99 2.14 15.30; H76 8.71 -0.29 15.50", "the path's end": "W49 3.64 5.17 12.66; W51 5.49 -0.01 12.69; W52 4.49 2.60 12.78; W53 6.41 5.17 12.64; W55 8.25 -0.03 12.80; W56 7.35 2.56 12.68; C65 6.63 -0.41 14.96; C66 5.46 0.40 14.84; C67 5.62 1.79 14.38; C68 6.87 2.44 14.82; C69 8.04 1.64 14.96; C70 7.95 0.19 14.99; H71 6.54 -1.43 15.33; H72 4.53 0.07 15.29; H73 4.93 4.31 13.77; H74 6.83 3.42 15.28; H75 8.95 2.08 15.34; H76 8.74 -0.36 15.48"}}], "rates": {"about": "Rates are by transition-state theory, from each named method's energies on r²SCAN+rVV10's structures, with a value for each temperature. The spread is the range of the methods' logarithms. rev-vdW-DF2 and optB88-vdW are close kin, so their agreement shows little. Gases are ideal, with their translation, rigid rotation, symmetry number and spin. Calculated vibrations are r²SCAN+rVV10's harmonic ones, of the whole molecule and of the surface's light atoms that it engages. A small imaginary one counts as real, and any under 50 cm⁻¹ is raised to that. Every site is taken to cover 0.2 nm², to match the calculated one, to ignore its neighbours and to trap each molecule that strikes it while it's empty. Desorption follows from that by detailed balance. “At once” marks a constant over kT/h, about 10¹³ s⁻¹, where this theory fails and no spread is given. A reaction's rate is how fast an unreacted site is converted for good, if that were its only reaction. A product can fall back until its by-product leaves, or until a further step uses it up, which is assumed to take a second. Only the time that a site spends unreacted is counted, so a rate can exceed that step's. An H atom that splits off an arriving molecule on a metal is assumed not to return. The rate includes the wait for a molecule, so it can't exceed the collisions, and methods that all reach that limit may still differ on the barrier. Tunnelling, other conformers and a weakly bound molecule's free gliding are left out, so the spread isn't the whole error. These are single steps on an ideal face, and not rates of growth.", "celsius": [150, 250, 350, 450], "gas_pressure_Pa": 10, "log10_collisions_with_a_site_per_second": [4.5, 4.4, 4.4, 4.3], "the_whole_molecule": {"vibrations": "calculated", "entropy_of_adsorption_J_per_mol_K_at_250_C_and_1_bar": -175, "desorption": {"log10_prefactor_per_second_at_250_C": 17.4, "arrhenius_activation_energy_eV_at_250_C": {"r²SCAN+rVV10": 2.96, "rev-vdW-DF2": 2.53, "optB88-vdW": 2.26}, "log10_rate_constant_per_second": {"r²SCAN+rVV10": [-17.9, -11.1, -6.6, -3.3], "rev-vdW-DF2": [-12.8, -7.0, -3.1, -0.3], "optB88-vdW": [-9.6, -4.4, -1.0, 1.5], "spread": [8.3, 6.7, 5.6, 4.8]}}, "log10_share_of_sites_taken_if_it_did_not_react": {"r²SCAN+rVV10": [0.0, 0.0, 0.0, 0.0], "rev-vdW-DF2": [0.0, 0.0, 0.0, 0.0], "optB88-vdW": [0.0, 0.0, 0.0, 0.0], "spread": [0.0, 0.0, 0.0, 0.0]}}, "reactions": [{"equation": "C₆H₆ → C₆H₅* + H*, by C–H scission", "note": "By r²SCAN+rVV10 at 150 °C its H could return within a second, so its rate holds only if that H is carried off.", "vibrations": "calculated", "over_its_transition_state_from_the_bound_molecule": {"log10_prefactor_per_second_at_250_C": 13.5, "arrhenius_activation_energy_eV_at_250_C": {"r²SCAN+rVV10": 0.79, "rev-vdW-DF2": 0.72, "optB88-vdW": 0.75}, "log10_rate_constant_per_second": {"r²SCAN+rVV10": [4.1, 5.9, 7.1, 8.0], "rev-vdW-DF2": [5.0, 6.6, 7.7, 8.5], "optB88-vdW": [4.6, 6.3, 7.5, 8.3], "spread": [0.9, 0.7, 0.6, 0.5]}}, "log10_reverse_rate_constant_per_second": {"r²SCAN+rVV10": [1.2, 3.6, 5.2, 6.4], "rev-vdW-DF2": [2.6, 4.7, 6.2, 7.2], "optB88-vdW": [2.4, 4.5, 6.0, 7.1], "spread": [1.4, 1.1, 1.0, 0.8]}, "log10_chance_that_a_colliding_molecule_reacts_before_it_leaves": {"r²SCAN+rVV10": [0.0, 0.0, 0.0, 0.0], "rev-vdW-DF2": [0.0, 0.0, 0.0, 0.0], "optB88-vdW": [0.0, 0.0, 0.0, 0.0], "spread": [0.0, 0.0, 0.0, 0.0]}, "log10_rate_per_site_per_second": {"r²SCAN+rVV10": [4.0, 4.4, 4.4, 4.3], "rev-vdW-DF2": [4.3, 4.4, 4.4, 4.3], "optB88-vdW": [4.2, 4.4, 4.4, 4.3], "spread": [0.3, 0.0, 0.0, 0.0]}}]}, "run_times": ["placing of the adsorbate's starts, by geometry alone: 4 s on 4 vCPUs (AMD EPYC).", "relaxations with a learned potential, and not DFT, 2 runs (76 atoms): 4 to 20 s each on one shared H100.", "anneals by molecular dynamics, and relaxations with a learned potential, and not DFT, 2 runs (76 atoms): 40 to 49 s each on one shared H100.", "search for poses with the learned potential PET-MAD-S 1.6.0 and D3 (76 atoms): 808 s on 16 vCPUs (AMD EPYC).", "r²SCAN+rVV10 relaxation, with the learned potential PET-MAD choosing the steps, 5 runs (64 to 76 atoms): 89 to 907 s each on 16 vCPUs (AMD EPYC).", "r²SCAN+rVV10 single point, with a search for lower electronic states, 5 runs (64 to 76 atoms): 486 to 790 s each on 16 vCPUs (AMD EPYC, Intel Xeon).", "r²SCAN+rVV10 relaxation of a molecule in the DFT code, with the learned potential PET-MAD choosing the steps (12 atoms): 21 s on 8 vCPUs (AMD EPYC).", "r²SCAN+rVV10 single point of a molecule in the DFT code, with a search for lower electronic states (12 atoms): 30 s on 8 vCPUs (AMD EPYC).", "search for the step's paths with the learned potential PET-MAD and D3(BJ) (76 atoms): 2,253 s on 16 vCPUs (AMD EPYC).", "r²SCAN+rVV10 search for saddles and their ends in the DFT code, with the learned potential PET-MAD choosing the steps (76 atoms): 3,488 s on 16 vCPUs (AMD EPYC).", "rev-vdW-DF2 single point of a molecule in the DFT code, with a search for lower electronic states (12 atoms): 15 s on 8 vCPUs (AMD EPYC).", "optB88-vdW single point of a molecule in the DFT code, with a search for lower electronic states (12 atoms): 15 s on 8 vCPUs (AMD EPYC).", "RPBE single point of a molecule in the DFT code, with a search for lower electronic states (12 atoms): 8 s on 8 vCPUs (AMD EPYC).", "rev-vdW-DF2 single point, with a search for lower electronic states, 2 runs (64 to 76 atoms): 253 to 468 s each on 16 vCPUs (AMD EPYC).", "optB88-vdW single point, with a search for lower electronic states, 2 runs (64 to 76 atoms): 310 to 492 s each on 16 vCPUs (AMD EPYC, Intel Xeon).", "RPBE single point, with a search for lower electronic states, 2 runs (64 to 76 atoms): 242 to 466 s each on 16 vCPUs (AMD EPYC, Intel Xeon).", "rev-vdW-DF2 single points on 3 structures in the DFT code, with a search for lower electronic states (76 atoms): 800 s on 16 vCPUs (AMD EPYC).", "optB88-vdW single points on 3 structures in the DFT code, with a search for lower electronic states (76 atoms): 834 s on 16 vCPUs (AMD EPYC).", "RPBE single points on 3 structures in the DFT code, with a search for lower electronic states (76 atoms): 790 s on 16 vCPUs (AMD EPYC).", "r²SCAN+rVV10 force constants by finite differences in the DFT code, 3 runs (76 atoms): 3,180 to 3,415 s each on 16 vCPUs (AMD EPYC).", "r²SCAN+rVV10 force constants by finite differences in the DFT code (12 atoms): 213 s on 8 vCPUs (AMD EPYC)."]}